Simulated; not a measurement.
{"formula": "CrMnRuGe", "space_group": "F-43m", "property": "Bader charges", "method": {"name": "r²SCAN, with Bader's analysis of the density", "program": "our DFT code", "known_error": "In our tests on over 100 crystals, our DFT code's and VASP's mean charges of an element differed by 0.01 e in the median, and by about 0.3 e at most, in perchlorates, where our DFT code's match a calculation with all the electrons."}, "notes": ["A Bader charge is not an oxidation state: in a salt it's usually smaller, and in an alloy it also counts how the atoms share the space.", "Our own script averages the atoms' charges, and gives any maximum of the density on a bond between two like atoms of a non-metal or metalloid to those atoms.", "Electrons between the atoms, as in an electride, count as an atom's unless the density has a maximum there.", "The remaining notes are on the crystal's structure and ground state.", "r²SCAN can give a metal moments that are too large, or that the real one lacks, and can choose the wrong order."], "values": {"mean_charges_e": {"Cr": 0.59, "Mn": 0.53, "Ru": -0.84, "Ge": -0.28}, "mean_basin_volumes_Å3": {"Cr": 11.1, "Mn": 10.9, "Ru": 17.2, "Ge": 14.7}}, "structure": {"cell": {"a": 5.999}, "sites": [["Cr", "4a", 0, 0, 0], ["Mn", "4c", 0.25, 0.25, 0.25], ["Ru", "4b", 0.5, 0.5, 0.5], ["Ge", "4d", 0.75, 0.75, 0.75]], "relaxed_in": "r²SCAN", "starting_structure": "a calculated one from the Open Quantum Materials Database"}, "ground_state": {"method": "r²SCAN", "program": "our DFT code", "energy_above_hull_meV_per_atom": 0, "magnetic_order": "ferrimagnetic"}, "run_times": {"this_property": ["Our DFT code, r²SCAN single point with Bader charges (4 atoms, 16×16×16 k-mesh, spin-polarised): 55 s on 4 vCPUs (AMD EPYC)."]}}